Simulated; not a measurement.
{"formula": "NaCr3Se3", "space_group": "P6_3/m", "property": "magnetic ground state among collinear orders", "method": {"name": "r²SCAN", "program": "dft", "known_error": "On insulators without a U in our tests, it told rightly whether a magnet has a net moment or is an antiferromagnet in 124 of 135, missed measured ordered moments by 0.4 μB on average, and gave an order to 9 of 22 that really have none. Its competing phases and elements may have used any of our builds. Put on one zero, their energies agreed within 0.13 meV per atom in nine of ten, but about one magnetic run in fifty ended in another state."}, "notes": ["The moments are spins alone, and a site's is that within a sphere whose radius is about 0.4 of its atom's shortest bond.", "r²SCAN puts the magnetic metals Cr, Fe and Co too low in energy beside many of their compounds, so this crystal's energy above the hull may be too high."], "caution": "Some of these results are doubtful; see the notes after them.", "values": {"magnetic_order": "antiferromagnetic", "kind_of_order_is_decided_in_this_method": true, "net_moment_μB_per_formula_unit": 0.0, "site_moments_μB": {"Cr": [3.21, -3.21]}, "list_of_orders": [{"order": "the ground state's order (spins opposed in all of the Cr–Cr pairs at 2.82 Å and all at 5.87 Å)", "energy_meV_per_magnetic_atom": -351}, {"order": "spins opposed in all of the Cr–Cr pairs at 2.82 Å and 1/3 at 5.87 Å", "energy_meV_per_magnetic_atom": -349}, {"order": "spins opposed in 2/3 of the Cr–Cr pairs at 2.82 Å and none at 5.87 Å", "energy_meV_per_magnetic_atom": -334}, {"order": "spins opposed in 1/3 of the Cr–Cr pairs at 2.82 Å and all at 5.87 Å", "energy_meV_per_magnetic_atom": -160}, {"order": "parallel spins", "energy_meV_per_magnetic_atom": 0}]}, "structure": {"cell": {"a": 8.658, "c": 4.494}, "sites": [["Na", "2c", "1/3", "2/3", 0.25], ["Cr", "6h", 0.0496, 0.2194, 0.25], ["Se", "6h", 0.3716, 0.2888, 0.25]], "relaxed_in": "r²SCAN", "starting_structure": "a guess, made by putting other elements into another crystal's structure, and relaxing or resizing it with learned potentials"}, "ground_state": {"method": "r²SCAN", "program": "dft", "energy_above_hull_meV_per_atom": 78}, "notes_on_the_results": {"notes": ["By their coarse meshes of k-points, the list's energies can be several meV off.", "Spins are opposed in all of the Cr–Cr pairs at 2.83 Å and in none at 2.99 Å. The spins form alternating (001) layers, 2.2 Å apart.", "This is the lowest state found from 34 collinear starts. The list's distances and energies, per Cr, are from rougher runs with fewer k-points, on one structure close to the final one. With the two compared states relaxed and with the full k-points, this state lies 305 meV per Cr below parallel spins. The list leaves out further states, from −104 up. In the list, the states at −334, −160 and 0 are metals.", "Parallel spins stay a metal, where this order has a gap. They may have missed a filling of the orbitals that would give them one too, so the difference between the two may not be a coupling of the spins.", "Parallel spins gain 80 meV per Cr over the state without moments, to which they first led, when they are relaxed from the opposed order's symmetrised structure and larger moments. That shifts atoms by up to 0.39 Å, and the gain includes any tilts or other moves that come with it. The comparison of the orders is with that state.", "Without a U, the gap in r²SCAN of a compound with moments on an open d shell can be several times too narrow."]}}